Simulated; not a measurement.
{"formula": "BaPbTc2O8", "space_group": "C2/m", "property": "band gap", "method": {"name": "HSE06, without phonons or spin–orbit coupling", "program": "dft", "known_error": "In our one test on a magnet of a 4d or 5d metal HSE06's gap was about 2 eV wider than the measured one, and in 44 magnetic insulators of 3d metals it missed by 0.7 eV on average."}, "notes": ["Whether the gap is direct is judged in the zone of the magnetic cell, which is twice as large as the crystal's primitive cell and folds its bands.", "Spin–orbit coupling, which is left out, may narrow or close this gap.", "In our tests on 186 insulators with lead, it took 0.3 eV off the gap in the median, and up to 1.4.", "HSE06 with spin–orbit coupling isn't set up here for magnets.", "An atomic sphere holds only a third to three quarters of a 4d or 5d ion's spin.", "The remaining notes are on the crystal's structure and ground state.", "Without a U, r²SCAN can turn an insulating oxide or halide with moments into a metal.", "r²SCAN can give a metal moments that are too large, or that the real one lacks, and can choose the wrong order."], "caution": "Some of these results are doubtful; see the notes after them.", "structure": {"cell": {"a": 10.975, "b": 5.774, "c": 6.572, "beta": 110.23}, "sites": [["Ba", "2a", 0, 0, 0], ["Pb", "2d", 0, 0.5, 0.5], ["Tc", "4i", 0.2207, 0, 0.7032], ["O", "4i", 0.1642, 0, 0.4171], ["O", "4i", 0.3916, 0, 0.789], ["O", "8j", 0.1452, 0.2363, 0.7843]], "relaxed_in": "r²SCAN", "starting_structure": "a calculated one from the Alexandria database"}, "values": {"band_gap_eV": 0.97, "gap_type": "indirect", "least_direct_gap_eV": 1.19, "band_gap_with_spin_orbit_eV": null, "sizes_of_the_largest_moments_within_atomic_spheres_μB": {"Tc": 0.42, "O": 0.1}}, "ground_state": {"method": "r²SCAN", "program": "dft", "energy_above_hull_meV_per_atom": 93, "band_gap_eV": 0.0, "band_gap_with_spin_orbit_eV": 0.0, "magnetic_order": "antiferromagnetic"}, "notes_on_the_results": {"notes": ["HSE06 can hold up moments and open a false gap in a compound of a 4d or 5d metal that is really a metal, as many ruthenates and molybdates are.", "The structure was relaxed as a metal's, since r²SCAN leaves it no gap."]}, "run_times": {"this_property": ["HSE06 single point with band energies, 2 runs (24 atoms, 36 k-points, spin-polarised): 37 s (bands at 5 k-points) and 43 s (bands at 8 k-points) on 16 vCPUs (AMD EPYC).", "HSE06 single point with band energies (24 atoms, 36 k-points, bands at 8 k-points, spin-polarised): 31 s on 32 vCPUs (AMD EPYC).", "PBEsol+U single point, 2 runs (24 atoms, 8 k-points, spin-polarised): 6 s each on 4 vCPUs (AMD EPYC).", "PBEsol+U search for the lowest filling of the orbitals (24 atoms, 8 k-points, spin-polarised, light settings): 1.9 min on 4 vCPUs (AMD EPYC).", "Together these used 46 vCPU-minutes."]}}